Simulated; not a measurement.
{"material": "amorphous Zr₀.₉Si₀.₁O₁.₂₂N₀.₅₂ on 4H-SiC", "family": "amorphous insulators on GaN and silicon carbide", "design": {"channel": "4H-SiC", "host": "Zr", "guest": "Si", "share": 0.1, "nitrogen": 0.3}, "what": "band alignment of amorphous Zr₀.₉Si₀.₁O₁.₂₂N₀.₅₂ on 4H-SiC(0001)", "method": "The line-up is the mean of 10 stacks in r²SCAN, and the insulator's edges are the median of 6 vibrating cells in dielectric-dependent PBE0. All were quenched with the learned potential PET-MAD. The channel's edges are HSE06's, with spin–orbit coupling. The code is our DFT code, but for the channel's lattice and spin–orbit shift and the permittivity, which are VASP's. The interfaces are abrupt, with no interlayer. A stack has a gap if r²SCAN gives it over 0.3 eV at its one k-point. The others are averaged in, and the barriers are unsound if they are the majority. The optical permittivity is from r²SCAN in VASP.", "check_against_measurements": {"summary": "Barriers for holes were compared with 18 photoemission values from three groups, mostly of simple oxides on GaN. A change of insulator within one group's values was 0.63 eV off, against 1.03 eV for predicting no change, but among the metal oxides alone it was hardly better than predicting no change. Barriers for electrons failed the same check (1.6 eV off, no better than no change), and oxynitrides, the interface's own dipole and the other properties are unchecked.", "properties": {"barrier for holes": {"bar": "missed, with an error in a change of 0.63 eV, where 0.5 was allowed and predicting no change gives 1.03", "least_change_taken_as_resolved": "0.65 eV"}}, "failed": {"barrier for electrons": "an error in a change of 1.63 eV, against a bar of 0.50 and 1.60 for predicting no change"}}, "known_limit": "Against 12 measured cases on GaN and SiC, ten of this method's conduction edges were within about 0.8 eV, as often high as low. MgO's was about 3 eV too low, and that of an oxide of Al and Ti 1.5 eV too high. So a change in the barrier for electrons between insulators was no better than predicting none.", "caveats": ["By our own rule, a cell is partly crystallised if its cations' strongest Bragg peak is over half a perfect crystal's. Glassy ones have 0.15 to 0.4 of it, and some lie between.", "The hybrid's gaps of these glasses can miss those of real films by about 2 eV either way. Silica's is 9.9 eV against a measured 8.9 (Afanas'ev and Stesmans, 2000), and MgO's barriers on GaN are 2.3 eV for holes and 0.1 for electrons, against a measured 1.2 and 2.8 (Supardan and colleagues, 2019)."], "percent_of_stacks_with_a_gap": 100.0, "channel_gap_ev": 3.137, "values": {"electron_barrier_ev": -0.19, "hole_barrier_ev": 1.113, "insulator_gap_ev": 4.06, "density_g_cm3": 5.112, "optical_permittivity": 5.247}, "standard_errors_of_sampling": {"electron_barrier_ev": 0.07, "hole_barrier_ev": 0.1, "insulator_gap_ev": 0.101, "density_g_cm3": 0.041, "optical_permittivity": 0.065}, "partly_crystallised_but_counted_with_the_rest": {"stacks": "0 of 10", "cells_of_the_glass": "0 of 6"}, "definitions": "The barrier for holes is the channel's valence edge less the insulator's, and that for electrons is the insulator's conduction edge less the channel's. By our own rule, the glass's valence edge passes over one filled level for every 20 anions, which in oxides usually puts it 0.2 to 0.7 eV under the highest, and with nitrogen can put it further. Its conduction edge passes over up to as many empty levels that are spread over fewer than ten atoms.", "run_times": ["r²SCAN and HSE06 on the channel's crystal in our DFT code (8 atoms): 8 s on 16 vCPUs (Intel Xeon).", "melt, quench and vibrations of the glass with PET-MAD, 6 runs (104 atoms): 946 to 2,155 s each on 4 vCPUs (AMD EPYC, Intel Xeon).", "r²SCAN relaxation of the glass in our DFT code, 6 runs (104 atoms): 159 to 1,494 s each on 16 vCPUs (AMD EPYC, Intel Xeon).", "levels of the glass in our DFT code, once with HSE06 and twice with dielectric-dependent PBE0, 6 runs (104 atoms): 212 to 431 s each on 16 vCPUs (AMD EPYC).", "melt and quench of the insulator on the channel with PET-MAD, 10 runs (277 atoms): 911 to 1,389 s each on 16 vCPUs (AMD EPYC, Intel Xeon).", "r²SCAN relaxation of the stack in our DFT code, 10 runs (373 atoms): 162 to 456 s each on 16 vCPUs (AMD EPYC, Intel Xeon)."]}